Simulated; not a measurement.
{"material": "P6₃/mcm Hf₅Ge₃(10-10) on Im-3m W(110)", "family": "joints between two conductors", "design": {"substrate": "W", "film": "Hf5Ge3", "fit": 1}, "method": "One abrupt interface between two stoichiometric slabs in vacuum, at 0 K, with the film strained to the substrate. Indices are on the axes of each space group's standard setting. Each crystal was relaxed beforehand in r²SCAN+rVV10 in VASP. The learned potential PET-MAD ranked its faces and endings, and with D3 chose the arrangement, and but for magnetic metals and some other magnets set the film's thinning and inner displacements and each slab's far face, which DFT holds as they are. r²SCAN+rVV10 in our DFT code (PAW, 480 eV, dipole correction) relaxed up to 6 Å on each side of the interface, and the same atoms of each slab alone, for up to three pairs of endings. The values are those of the pair with the highest work of separation less the cost of its two cuts, which is the potential's less what the bare slabs gain in DFT.", "check_against_measurements": {"summary": "The works were compared with published values for 30 pairs. The 6 pairs of solid elements, whose values rest on estimated surface energies, were 0.27 J/m² off (root mean square), but the 24 of a metal on a carbide, nitride or boride, mostly measured as liquid drops and then raised by 28% (the median by which the solid metals' calculated surface energies exceed their liquids' measured surface tensions), were 1.3 J/m² too high on average, and their differences hardly beat predicting none (1.15 against 1.26 J/m²). The work functions of 41 faces, nearly all of elements, were 0.31 eV off, and 0.11 eV too low on average. Works between other compounds, and the distance, are unchecked. About a fifth of the library was added after this comparison: most of its magnets, ordered alloys and semimetals, every crystal of over 24 atoms, and those with Pr, Nd or a noble gas.", "properties": {"work of separation": {"bar": "missed, with an error in a change of 1.18 J/m², against a bar of 0.45 and 1.44 for predicting no change", "least_change_taken_as_resolved": "1.45 J/m²"}, "contact potential": {"bar": "missed, with an error in a change of 0.41 eV, against a bar of 0.30 and 0.82 for predicting no change", "least_change_taken_as_resolved": "0.45 eV"}}}, "warnings": ["Nothing tests how far the two crystals would react in time, or whether this interface could be grown. Other faces, endings or oxygen contents can give very different values."], "substrate": {"formula": "W", "space_group": "Im-3m", "lattice_lengths_A": [3.159, 3.159, 3.159], "face": "(110)", "cells_in_the_ending": 1, "outer_planes_before_relaxing": "W, W at 2.2 Å", "bare_work_function_eV": 4.99}, "film": {"formula": "Hf5Ge3", "space_group": "P6_3/mcm", "lattice_lengths_A": [7.929, 7.929, 5.502], "face": "(10-10)", "cells_in_the_ending": 1, "outer_planes_before_relaxing": "Ge₂, Hf₂ at 0.4 Å, Hf₂ at 0.9 Å, Hf₂Ge₂ at 2.7 Å", "on_the_relaxed_bare_face": "each element's outermost atom lies at a depth of 0.0 Å for Ge and 0.4 Å for Hf", "note": "The lattice lengths are the unstrained crystal's, and the bare levels the strained film's.", "bare_work_function_eV": 4.46}, "fit": "1 cell of Hf₅Ge₃(10-10) on 6 of W(110), with [0001] along [1-1-1], in 42.3 Å² and 68 atoms; the film is strained by −0.5% and −2.4% in the plane and +1.2% along its normal", "values": {"work_of_separation_J_per_m2": 5.12, "shortest_distance_across_A": 2.51, "contact_potential_eV": -0.53}, "standard_errors": {}, "definitions": {"work_of_separation_J_per_m2": "The energy to part the interface into two relaxed slabs, with the film still strained.", "shortest_distance_across_A": "The shortest distance between an atom of the substrate and one of the film.", "contact_potential_eV": "The film's work function less the substrate's, on the bare faces that join."}, "search": ["the learned potential PET-MAD, with D3's dispersion, relaxed 30 placings of 3 pairs of endings, and has a work of separation of 5.34 J/m² for this one", "Hf₅Ge₃ ends, before relaxing and in one cell of its face, in Ge₂, Hf₂ at 0.4 Å, Hf₂ at 0.9 Å, Hf₂Ge₂ at 2.7 Å"], "other_endings": ["in the same DFT with Hf₅Ge₃ ending in Hf₂, Hf₂ at 0.6 Å, Ge₂ at 0.9 Å, Ge₂ at 2.5 Å, which ranks 0.33 J/m² behind: contact potential −1.22 eV and work of separation 4.95 J/m², with a bare work function of 3.77 eV for Hf₅Ge₃ and Hf–W nearest across (its joined cell's furthest atom, of Hf, moved 0.15 Å)", "in the same DFT with Hf₅Ge₃ ending in Hf₂Ge₂, Hf₂ at 1.7 Å, Hf₂ at 2.3 Å, Ge₂ at 2.7 Å, which ranks 1.37 J/m² behind: contact potential −1.23 eV and work of separation 3.92 J/m², with a bare work function of 3.76 eV for Hf₅Ge₃ and Hf–W nearest across (its joined cell's furthest atom, of W, moved 0.19 Å)"], "bonding": "shortest distance across 2.51 Å (Ge–W, the film's atom first); contacts within 1.17 times their covalent radii and 0.7 Å of both atoms' shortest: Ge–W 18.9 per nm² at 2.51–3.10 Å, Hf–W 28.3 per nm² at 2.87–3.25 Å", "structure": {"cell_A": [[-5.471, 0.0, 0.0], [0.0, -7.738, 0.0], [0.0, 0.0, 40.32]], "symbols": "W W W W W W W W W W W W W W W W W W W W W W W W W W W W W W W W W W W W Ge Ge Hf Hf Hf Hf Hf Hf Ge Ge Hf Hf Hf Hf Ge Ge Ge Ge Hf Hf Hf Hf Hf Hf Ge Ge Hf Hf Hf Hf Ge Ge", "substrate_atoms": 36, "positions_from_the_learned_potential_A": [[-2.73, -3.87, 7.44], [-3.65, -5.16, 9.59], [-2.74, -3.87, 11.81], [-3.65, -5.16, 14.06], [-2.73, -3.88, 16.3], [-3.65, -5.16, 18.61], [-3.65, -1.29, 7.44], [-4.56, -2.58, 9.59], [-3.65, -1.29, 11.81], [-4.56, -2.58, 14.04], [-3.65, -1.29, 16.24], [-4.55, -2.53, 18.42], [-5.47, -3.87, 7.44], [-0.91, -5.16, 9.59], [-5.47, -3.87, 11.81], [-0.91, -5.16, 14.06], [-5.47, -3.87, 16.29], [-0.92, -5.16, 18.56], [-0.91, -1.29, 7.44], [-1.82, -2.58, 9.59], [-0.91, -1.29, 11.81], [-1.82, -2.58, 14.05], [-0.91, -1.29, 16.25], [-1.82, -2.61, 18.53], [-1.82, -6.45, 7.44], [-2.73, -7.74, 9.59], [-1.82, -6.45, 11.81], [-2.74, -7.73, 14.04], [-1.83, -6.45, 16.29], [-2.75, -0.04, 18.42], [-4.56, -6.45, 7.44], [-5.47, -7.74, 9.59], [-4.56, -6.45, 11.81], [-0.0, -7.73, 14.05], [-4.57, -6.43, 16.3], [-0.01, -7.71, 18.53], [-5.04, -7.51, 32.88], [-2.31, -2.8, 32.88], [-0.93, -5.15, 32.43], [-3.67, -5.16, 32.43], [-2.31, -0.29, 31.96], [-5.04, -2.28, 31.95], [-5.03, -7.18, 30.1], [-2.3, -3.13, 30.1], [-5.04, -4.29, 30.12], [-2.29, -6.03, 30.13], [-5.04, -2.28, 28.36], [-2.3, -0.3, 28.36], [-0.93, -5.16, 27.81], [-3.66, -5.16, 27.81], [-2.3, -2.79, 27.41], [-5.03, -7.53, 27.41], [-5.03, -3.66, 25.87], [-2.3, -6.66, 25.87], [-0.93, -1.29, 25.47], [-3.66, -1.29, 25.47], [-2.3, -4.17, 24.93], [-5.03, -6.14, 24.93], [-5.04, -3.33, 23.18], [-2.28, -6.99, 23.18], [-5.02, -0.43, 23.17], [-2.3, -2.15, 23.17], [-4.91, -6.23, 21.23], [-2.41, -4.07, 21.22], [-0.92, -1.28, 20.89], [-3.66, -1.29, 20.86], [-2.13, -6.59, 20.54], [-5.19, -3.72, 20.53]], "relaxed_positions_A": [[-2.73, -3.87, 7.44], [-3.65, -5.16, 9.59], [-2.74, -3.87, 11.81], [-3.65, -5.16, 14.05], [-2.73, -3.88, 16.3], [-3.65, -5.16, 18.6], [-3.65, -1.29, 7.44], [-4.56, -2.58, 9.59], [-3.65, -1.29, 11.81], [-4.56, -2.58, 14.04], [-3.65, -1.29, 16.25], [-4.54, -2.55, 18.43], [-5.47, -3.87, 7.44], [-0.91, -5.16, 9.59], [-5.47, -3.87, 11.81], [-0.91, -5.16, 14.05], [-5.46, -3.88, 16.29], [-0.91, -5.16, 18.55], [-0.91, -1.29, 7.44], [-1.82, -2.58, 9.59], [-0.91, -1.29, 11.81], [-1.82, -2.58, 14.05], [-0.91, -1.29, 16.27], [-1.81, -2.61, 18.53], [-1.82, -6.45, 7.44], [-2.73, -7.74, 9.59], [-1.82, -6.45, 11.81], [-2.74, -7.73, 14.04], [-1.83, -6.44, 16.29], [-2.76, -0.03, 18.43], [-4.56, -6.45, 7.44], [-5.47, -7.74, 9.59], [-4.56, -6.45, 11.81], [-0.0, -7.74, 14.05], [-4.57, -6.44, 16.3], [-0.02, -7.71, 18.53], [-5.03, -7.5, 32.89], [-2.29, -2.8, 32.89], [-0.92, -5.15, 32.44], [-3.66, -5.16, 32.44], [-2.29, -0.29, 31.97], [-5.03, -2.28, 31.95], [-5.02, -7.18, 30.11], [-2.29, -3.13, 30.1], [-5.02, -4.29, 30.13], [-2.28, -6.03, 30.14], [-5.02, -2.27, 28.36], [-2.28, -0.3, 28.36], [-0.92, -5.16, 27.82], [-3.65, -5.16, 27.82], [-2.28, -2.79, 27.41], [-5.02, -7.52, 27.41], [-5.02, -3.65, 25.88], [-2.28, -6.66, 25.88], [-0.92, -1.29, 25.48], [-3.65, -1.29, 25.48], [-2.28, -4.17, 24.95], [-5.02, -6.14, 24.95], [-5.04, -3.33, 23.18], [-2.27, -6.99, 23.18], [-5.01, -0.43, 23.18], [-2.3, -2.15, 23.18], [-4.87, -6.25, 21.21], [-2.43, -4.06, 21.21], [-0.92, -1.29, 20.91], [-3.65, -1.29, 20.86], [-2.09, -6.59, 20.54], [-5.21, -3.73, 20.54]], "largest_force_eV_per_A": 0.043}, "run_times": ["structure search with the learned potential PET-MAD and D3 (68 atoms): 122 s on 16 vCPUs (AMD EPYC).", "r²SCAN+rVV10 relaxation of a slab in our DFT code, 7 runs (32 to 68 atoms): 33 to 212 s each on 16 vCPUs (Intel Xeon).", "r²SCAN+rVV10 single point of a slab in our DFT code, 7 runs (32 to 68 atoms): 30 to 348 s each on 16 vCPUs (AMD EPYC, Intel Xeon)."]}